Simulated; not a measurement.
{"material": "amorphous Ta₅₇Bi₂₂Hf₂₁ oxide", "family": "optical oxide films and glasses", "design": {"base": "Ta", "second": "Bi", "second_percent": 22, "third": "Hf", "third_percent": 21, "fourth": null, "fourth_percent": 0}, "nominal_atomic_percent": {"Bi": 6.93, "Hf": 6.61, "O": 68.5, "Ta": 17.95}, "method": "The learned potential PET-MAD-S 1.6 cooled 6 melts of about 100 atoms (starting temperature 4200 to 4500 K) at 92 to 98 K/ps, with its pressure corrected to DFT's, to 45% of their starting temperature, and then to 300 K in a few ps. r²SCAN+rVV10 then relaxed each glass's atoms and volume at 0 K. Springs kept the hot anions from pairing. So fast a quench leaves more disorder than a real glass has, and the composition may really crystallise or unmix. VASP then calculated the cells in r²SCAN+rVV10 at one k-point, without spin. A cell counts as relaxed if no force is over 0.15 eV/Å. A learned potential proposes how the ions follow a strain or a field, and directions in which it slides are pinned. That can leave one cell's modulus a fifth too high. The moduli are Voigt's averages, an upper bound. Neighbours are counted within 1.32 times the cation's usual distance to its three nearest anions, and their means are over the cations. The mean bond length averages each kind of bond's median. The formation energy is from the elements' crystals and molecules, whose runs had their own cutoff and k-meshes, with no correction. The electrons' responses are plain r²SCAN's. ε∞ and the Born charges are from our DFT code, by perturbation theory on a 3×3×3 mesh, and the ions' part of κ from its r²SCAN+rVV10 forces at one k-point. For the charges and the ions' part, our DFT code first relaxed each cell's atoms and volume again, in r²SCAN+rVV10. ε∞, the other values and any relaxed structure shown are of the cells as VASP had relaxed them. The spectrum is VASP's, of independent electrons on a 2×2×2 mesh, with the empty bands raised by HSE06's shift. Tauc's line is fitted where α is 30,000 to 200,000 per cm, and no gap is given where it ends well below the cells' lowest transitions. The index is at 633 nm, from our DFT code's ε∞, with that spectrum's dispersion.", "check_against_measurements": {"summary": "Against measurements on dense films and bulk glasses of oxides and oxynitrides, this method's mean error, and its root-mean-square error in a change, were: density 1% low and 5% (45 cases); Young's modulus 18% low and 21% (29 cases); index 1% high and 3% (34 cases); dielectric constant κ 3% low and 37% (76 cases); Tauc gap 13% low and 23% (31 cases, and 1 with no value). Over amorphous materials of all sorts, they were 1% high and 2% for 50 bond lengths, and 1% high and 13% for 53 coordination numbers. No formation energy or thermal conductivity was compared. Those cases had ε∞, the Born charges and the forces from VASP, so the index and κ with our DFT code's haven't been compared with measurements.", "properties": {"density": {"bar": "met", "least_change_taken_as_resolved": "12%"}, "Young's modulus": {"bar": "missed, with an error in a change of 21% (23% among films), against a bar of 11% and 64% for predicting no change", "least_change_taken_as_resolved": "26%"}, "refractive index": {"bar": "missed, with an error in a change of 4.1% among films, against a bar of 3.5% and 19% for predicting no change", "least_change_taken_as_resolved": "7%"}, "dielectric constant κ": {"bar": "missed, with an error in a change of 37% (45% among films), against a bar of 15% and 90% for predicting no change", "least_change_taken_as_resolved": "57%"}, "Tauc gap": {"bar": "missed, with an error in a change of 23%, against a bar of 9% and 39% for predicting no change", "least_change_taken_as_resolved": "26%"}, "mean bond length": {"bar": "missed, with an error in a change of 2.7% among films, against a bar of 2% and 22% for predicting no change", "least_change_taken_as_resolved": "4%"}, "mean coordination number": {"bar": "missed, with an error in a change of 13% (15% among films), against a bar of 10% and 69% for predicting no change", "least_change_taken_as_resolved": "17%"}}}, "density_g_per_cm3": {"mean": 8.345, "standard_error": 0.078, "cells": 6}, "youngs_modulus_gpa": {"mean": 96.067, "standard_error": 3.048, "cells": 6}, "refractive_index": {"mean": 2.2, "standard_error": 0.021, "cells": 4}, "static_dielectric_constant": {"mean": 24.697, "standard_error": 1.842, "cells": 4}, "tauc_gap_ev": {"mean": 4.325, "standard_error": 0.055, "cells": 4}, "mean_coordination": {"mean": 5.856, "standard_error": 0.044, "cells": 6}, "mean_bond_length_angstrom": {"mean": 2.078, "standard_error": 0.005, "cells": 6}, "formation_energy_ev_per_atom": {"mean": -2.898, "standard_error": 0.013, "cells": 6}, "reuss_lower_bound_on_youngs_modulus_gpa": 85.848, "neighbours": {"Bi": {"O": {"number": 5.756, "median_distance_angstrom": 2.338}}, "Hf": {"O": {"number": 6.4, "median_distance_angstrom": 2.102}}, "O": {"Bi": {"number": 0.577, "median_distance_angstrom": 2.338}, "Hf": {"number": 0.626, "median_distance_angstrom": 2.102}, "Ta": {"number": 1.489, "median_distance_angstrom": 1.967}}, "Ta": {"O": {"number": 5.692, "median_distance_angstrom": 1.967}}}, "spectrum": {"note": "Near and below the gap it includes the defect states that so fast a quench leaves.", "photon_energy_ev": [3.3, 3.8, 4.3, 4.8, 5.3, 5.8, 6.3, 6.8, 7.3], "epsilon_2": [0.0, 0.0, 0.137, 0.515, 1.831, 3.815, 5.517, 6.305, 6.153]}, "notes_on_the_results": {"remarks": ["HSE06's highest filled and lowest empty levels at Γ, which may be a defect's, lie 4.56, 4.20, 3.90, 4.35 eV apart in the cells. It puts the six levels on each side of the gap 0.93 eV further apart, on average, than r²SCAN does.", "Tauc's line is fitted to the cells' mean r²SCAN spectrum of independent electrons, raised by that much, where α is 30,000 to 200,000 cm⁻¹. α first reaches 10,000 cm⁻¹ at 4.30 eV and 100,000 cm⁻¹ at 5.10 eV.", "The cells' own indices are 2.235, 2.227, 2.198, 2.140, and those cells' mean density is 8.362 g/cm³."]}, "run_times": ["r²SCAN response to a field in our DFT code, 8 runs (98 to 102 atoms): 40 to 61 s each on one H100.", "r²SCAN+rVV10 relaxation in our DFT code, 4 runs (98 to 102 atoms): 85 to 117 s each on 8 vCPUs (AMD EPYC, Intel Xeon).", "r²SCAN+rVV10 force constants in our DFT code, along moves proposed by the learned potential PET-MAD-S 1.6, 4 runs (98 to 102 atoms): 173 to 251 s each on 8 vCPUs (AMD EPYC)."]}